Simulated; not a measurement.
{"formula": "Gd2(C2O4)(HPO3)2·4H2O", "space_group": "P-1", "property": "refractive index and optical absorption", "method": {"name": "r²SCAN by independent particles, moved to HSE06's gap, without excitons, local fields, phonons or spin–orbit coupling", "program": "dft", "known_error": "We have no test on magnets, and in our tests on 54 other crystals with direct gaps over 1.2 eV, it missed the refractive index measured below the gap by 3% on average."}, "notes": ["The remaining notes are on the crystal's structure and ground state.", "The gap in r²SCAN is typically 20 to 30% too narrow, by our tests.", "r²SCAN can choose the wrong magnetic order, or give one to a crystal that really has none."], "caution": "The crystal's structure or ground state is in some doubt; see the notes after the results.", "structure": {"cell": {"a": 6.531, "b": 6.924, "c": 7.572, "alpha": 110.36, "beta": 94.65, "gamma": 90.61}, "sites": [["Gd", "2i", 0.1273, 0.223, 0.4349], ["H", "2i", 0.1699, 0.5172, 0.8251], ["H", "2i", 0.281, 0.3264, 0.86], ["H", "2i", 0.3887, 0.7119, 0.2992], ["H", "2i", 0.5519, 0.1563, 0.9348], ["H", "2i", 0.5378, 0.7628, 0.8717], ["C", "2i", 0.0664, 0.9096, 0.0011], ["P", "2i", 0.3306, 0.7474, 0.4808], ["O", "2i", 0.0605, 0.7582, 0.8492], ["O", "2i", 0.1702, 0.9276, 0.1524], ["O", "2i", 0.1805, 0.5709, 0.4701], ["O", "2i", 0.2011, 0.9412, 0.5379], ["O", "2i", 0.2025, 0.3724, 0.7666], ["O", "2i", 0.4308, 0.2163, 0.9951], ["O", "2i", 0.4745, 0.2329, 0.3899]], "relaxed_in": "r²SCAN", "starting_structure": "a measured one from the Crystallography Open Database"}, "values": {"refractive_index_at_long_wavelengths": 1.61, "electronic_permittivity": 2.58, "refractive_index_at_589_nm": 1.62, "refractive_index_at_589_nm_by_polarisation": {"at 47° from b": 1.57, "at 43° from b": 1.63, "at 37° from c": 1.67}, "birefringence_at_long_wavelengths": 0.1, "birefringence_at_589_nm": 0.107, "abbe_number": 60, "onset_of_direct_absorption_at_1_per_μm_eV": 5.67, "onset_above_band_gap_eV": 0.05, "onset_of_direct_absorption_at_10_per_μm_eV": 6.42, "direct_absorption_at_589_nm_per_μm": 0, "efficiency_of_an_ideal_solar_cell_0.5_μm_thick_by_direct_absorption_percent": 0.0}, "ground_state": {"method": "r²SCAN", "program": "dft", "energy_above_hull_meV_per_atom": 110, "magnetic_order": "antiferromagnetic", "kind_of_order_is_decided_in_this_method": false}, "notes_on_the_results": {"notes": ["Every transition is moved up by 1.34 eV, which makes the least direct gap 5.64 eV, as in HSE06. The band gap in HSE06 is 5.62 eV, and without phonons nothing is absorbed between the two.", "The transition across r²SCAN's least direct gap, at Γ, is weak: its Kane energy 2|p|²/m is 0.01 eV, as a mean over polarisations. No transition at that point up to 3.0 eV higher has a mean Kane energy of 1 eV.", "Some polarisation reaches 1 per μm at 5.65 eV, and at 6.39 eV all of them do, a spread of 0.74 eV. The first polarisation lies at 57° from c and the last at 34° from b, 89° apart. In between, the strongest absorption falls back to 0.14 per μm, at 5.85 eV.", "Up to 13 eV, the mean ε₂, smoothed, has peaks of 0.95 at 7.1 eV, 2.7 at 9.5 eV and 2.9 at 10.6 eV.", "In a magnet one shift for all transitions is crude, and those within an ion's own shell, which colour many such crystals, are missing. Local fields, which are strong in a molecule or a molecular ion, would lower the index most along its bonds, and can halve the birefringence, though they hardly changed a carbonate's. r²SCAN misplaces the f levels of Gd, so the transitions from or to them are unreliable.", "The onsets share the error of HSE06's gap. In our tests on crystals other than halides to which it gave 4 to 6 eV, HSE06 missed 14 measured band gaps by 0.4 eV on average, nearly always too narrow, and 28 edges of absorption by as much, either way.", "The remaining notes are on the crystal's structure and ground state.", "The magnetic order is undecided, since the lowest states are too close to rank with confidence."]}, "run_times": {"this_property": ["HSE06 single point with band energies (30 atoms, 18 k-points, bands at 6 k-points, spin-polarised): 86 s on 16 vCPUs (AMD EPYC).", "r²SCAN single point with independent-particle optics, 2 runs (30 atoms, 120 k-points, spin-polarised): 2.4 min (1 k-point for the optics, 71 empty bands) and 21 min (100 empty bands) on 16 vCPUs (AMD EPYC).", "Together these used 6.7 vCPU-hours."]}}